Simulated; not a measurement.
{"formula": "Rh2Bi5", "space_group": "C2/c", "property": "orbital make-up of the electronic states", "method": {"name": "r²SCAN+rVV10, with Löwdin's projections of the states", "program": "our DFT code", "known_error": "In our tests on 61 crystals, our DFT code and VASP agreed within 0.05 eV on a centre and 1 point on a share nine times in ten, but another choice of orbitals often changes a share by 10 to 60% of itself, and typically moves a centre by 0.1 eV, or by 0.3 for an early metal's d and 0.7 for a metal's p."}, "notes": ["Our DFT code projects the states on free atoms' orbitals, made orthogonal by Löwdin's method, and our own script averages over energy, so counts and shares are approximate.", "A shell's centre is the mean energy of the middle 80% of its filled states, over all its element's atoms, and its marks are the means around their 10% and 90% points. Its count includes its share of the bonds, so a formally empty shell has one too.", "Energies are from the Fermi level, and states are counted down to −12 eV, or −17 for Bi 6s and Bi 6p. A shell may have gaps between its marks, so its centre is a mean and needn't be a level. Weight in a distant band can pull a mark far out, and the centre too.", "Densities of states are of both spins, and are converged to about 5%, except beside narrow peaks and in dips. Those at the Fermi level are averaged over about 0.1 eV, so beside a steep edge they take in its tail.", "The rest of the states lies in shells that aren't named, such as most elements' outer s, or in no orbital, as between the atoms. Most metals' empty p shells aren't projected on, so their neighbours' counts and shares take in part of that weight.", "These states are calculated without spin–orbit coupling, which would split Bi 6p."], "structure": {"cell": {"a": 15.115, "b": 6.843, "c": 6.818, "beta": 102.07}, "sites": [["Rh", "8f", 0.1093, 0.237, 0.0802], ["Bi", "4e", 0, 0.9524, 0.25], ["Bi", "8f", 0.0905, 0.3841, 0.4493], ["Bi", "8f", 0.2106, 0.103, 0.7878]], "relaxed_in": "r²SCAN+rVV10", "starting_structure": "a calculated one from the Alexandria database"}, "values": {"filled_shells": {"Rh 4d": {"electrons_per_atom": 8.5, "centre_eV": -2.42, "lower_mark_eV": -4.2, "upper_mark_eV": -1.0}, "Bi 6s": {"electrons_per_atom": 1.9, "centre_eV": -11.02, "lower_mark_eV": -12.9, "upper_mark_eV": -5.5}, "Bi 6p": {"electrons_per_atom": 3.0, "centre_eV": -3.3, "lower_mark_eV": -7.1, "upper_mark_eV": -0.8}}, "states_at_the_fermi_level_per_eV_per_atom": 0.51, "mean_states_per_eV_per_atom_in_ranges_from_the_fermi_level": {"−1.5 to 0 eV": 0.64, "−0.3 to 0 eV": 0.45, "0 to 0.3 eV": 0.48, "0 to 1.5 eV": 0.49}, "shares_at_the_fermi_level_percent": {"Bi 6p": 56, "Rh 4d": 32, "Bi 6s": 7, "the rest": 4}, "states_at_the_fermi_level_per_eV_per_atom_of_its_element": {"Rh 4d": 0.58, "Bi 6s": 0.054, "Bi 6p": 0.4}}, "ground_state": {"method": "r²SCAN+rVV10", "program": "our DFT code", "energy_above_hull_meV_per_atom": 110, "magnetic_order": "none"}, "notes_on_the_results": {"notes": ["Within 1.5 eV of the Fermi level the density of states, per eV and atom and averaged over about 0.1 eV, is highest (0.93) at −1.40 eV. Within 1.5 eV of the Fermi level it is lowest (0.40) at +1.35 eV."]}, "run_times": {"this_property": ["Our DFT code, r²SCAN+rVV10 single point with density of states (14 atoms, 6×6×6 k-mesh, 1,210-point k-mesh for the density of states): 57 s on 16 vCPUs (AMD EPYC)."]}}